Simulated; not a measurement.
{"formula": "Ba3EuTa2O9", "space_group": "P-3m1", "property": "magnetic ground state among collinear orders", "method": {"name": "r²SCAN", "program": "dft", "known_error": "On compounds whose moments are Eu's in our tests, it told rightly whether a magnet has a net moment or is an antiferromagnet in 40 of 65, gave a net moment to 25 of the 51 antiferromagnets, and gave moments to all 6 that have no magnetic order. Its competing phases and elements may have used any of our builds. Put on one zero, their energies agreed within 0.13 meV per atom in nine of ten, but about one magnetic run in fifty ended in another state."}, "notes": ["The moments are spins alone, and a site's is that within a sphere whose radius is about 0.4 of its atom's shortest bond.", "The values with spin–orbit coupling rest on a further run, with no atom moved and the spins started along c. All the others leave it out.", "The polarisation is averaged over about 0.1 eV.", "r²SCAN can make the volume of a compound of divalent Eu 5% too small.", "r²SCAN can choose the wrong magnetic order in a metal."], "caution": "Some of these results are doubtful; see the notes after them.", "structure": {"cell": {"a": 5.962, "c": 7.45}, "sites": [["Ba", "1a", 0, 0, 0], ["Ba", "2d", "1/3", "2/3", 0.3222], ["Eu", "1b", 0, 0, 0.5], ["Ta", "2d", "1/3", "2/3", 0.8367], ["O", "3e", 0.5, 0, 0], ["O", "6i", 0.1784, 0.8216, 0.694]], "relaxed_in": "r²SCAN", "starting_structure": "a calculated one, made by putting other elements into a structure from the Materials Project or the Crystallography Open Database and relaxing it with the learned potential PET-OMat"}, "values": {"magnetic_order": "ferromagnetic", "kind_of_order_is_decided_in_this_method": false, "net_moment_μB_per_formula_unit": 7.0, "magnetisation_T": 0.36, "site_moments_μB": {"Eu": 6.46, "Ta": 0.05}, "spin_polarisation_at_fermi_level_percent": 95, "whole_band_gap_of_the_insulating_spin_eV": 3.96, "with_spin_orbit": {"sizes_of_spin_moments_μB": {"Eu": 6.41}, "net_spin_moment_μB_per_formula_unit": 6.95}, "without_it_on_the_same_k_points": {"sizes_of_spin_moments_μB": {"Eu": 6.46}, "net_spin_moment_μB_per_formula_unit": 7.0}, "list_of_orders": [{"order": "parallel spins", "energy_meV_per_magnetic_atom": 0}, {"order": "spins opposed in 2/3 of the Eu–Eu pairs at 5.96 Å and all at 7.45 Å", "energy_meV_per_magnetic_atom": 3.5}, {"order": "spins opposed in 2/3 of the Eu–Eu pairs at 5.96 Å and none at 7.45 Å", "energy_meV_per_magnetic_atom": 5.2}, {"order": "spins opposed in none of the Eu–Eu pairs at 5.96 Å and all at 7.45 Å", "energy_meV_per_magnetic_atom": 7.3}]}, "ground_state": {"method": "r²SCAN", "program": "dft", "energy_above_hull_meV_per_atom": 0}, "notes_on_the_results": {"notes": ["By their coarse meshes of k-points, the list's energies can be several meV off.", "The magnetic order is undecided, since the lowest states are too close to rank with confidence. One of them has opposed spins and no net moment, and the values are for another.", "This is the lowest state found from 13 collinear starts. The list's distances and energies, per Eu, are from rougher runs with fewer k-points, on the structure relaxed from parallel spins. With the full k-points, and relaxed only where that promised a gain, the best other state lies 2.3 meV per Eu higher.", "It is a half-metal, with its gap in the minority spin. The polarisation's average reaches an edge of that gap, so the polarisation isn't a half-metal's 100% in the other spin, and the crystal may only be near one. r²SCAN puts europium's filled 4f states too high, which often closes a gap, and then makes its magnetic order and spin polarisation unreliable. In that functional the crystal's electrons nearly fill whole bands, so the real one may well be a semiconductor.", "Spin–orbit coupling takes the ground state's density of states at the Fermi level from 0.22 to 0.37 per eV per atom."]}}